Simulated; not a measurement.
{"formula": "LiCrO3F", "space_group": "C2/m", "property": "spin–orbit splittings at the band edges", "method": {"name": "r²SCAN with spin–orbit coupling", "program": "dft", "known_error": "In our tests on 11 semiconductors with no atom heavier than tellurium, r²SCAN's split-off energies were typically 5% under the measured ones (in Carrier and Wei, arXiv:cond-mat/0403409), while its gaps are usually too narrow, and its spin splittings have had only one test against measurement (Sakano et al., arXiv:1205.3005)."}, "notes": ["The bands, and so the gap, were made self-consistent with spin–orbit coupling, with no atom moved.", "The crystal has an inversion, which with time reversal keeps every level twofold, so no band's spins are split.", "Coordinates of k are in the reciprocal axes of the conventional cell.", "The remaining notes are on the crystal's structure and ground state.", "In a chromate or an alkali metal's vanadate, the gap in r²SCAN can be too wide, as four were by 15 to 23% in our tests."], "caution": "The crystal's structure or ground state is in some doubt; see the notes after the results.", "values": {"r²SCAN_gap_without_the_coupling_eV": 3.01, "r²SCAN_gap_with_the_coupling_eV": 3.01, "valence_top_at": "Γ", "conduction_bottom_at": "zone-boundary point k = (0, 0, 0.5)", "valence_spin_splitting_meV": 0, "valence_spin_splitting_coefficient_α_eV_Å": 0, "conduction_spin_splitting_meV": 0, "conduction_spin_splitting_coefficient_α_eV_Å": 0}, "structure": {"cell": {"a": 8.565, "b": 7.794, "c": 4.904, "beta": 89.67}, "sites": [["Li", "4g", 0, 0.1825, 0], ["Cr", "4i", 0.2864, 0, 0.3303], ["O", "4i", 0.1104, 0, 0.2096], ["O", "8j", 0.1227, 0.332, 0.7652], ["F", "4i", 0.2783, 0, 0.6828]], "relaxed_in": "r²SCAN", "starting_structure": "a calculated one from the Open Quantum Materials Database"}, "ground_state": {"method": "r²SCAN", "program": "dft", "energy_above_hull_meV_per_atom": 52, "magnetic_order": "none"}, "notes_on_the_results": {"notes": ["Without the coupling, neither edge is a threefold level that lies clear of the other bands, so no split-off energy is given.", "The remaining notes are on the crystal's structure and ground state.", "The crystal's relaxation moved far from the starting structure."]}, "run_times": {"this_property": ["r²SCAN+SOC single point with band energies (12 atoms, 54 k-points, with a search for the band edges over many further k-points): 10 s on 16 vCPUs (Intel Xeon)."]}}